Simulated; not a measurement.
{"material": "amorphous Si₆₁N₃₉ at 2.563 g/cm³", "family": "covalent amorphous films", "design": {"base": "Si", "second": "N", "second_percent": 39, "third": null, "third_percent": 0, "fourth": null, "fourth_percent": 0, "packing": 94}, "nominal_atomic_percent": {"N": 39.0, "Si": 61.0}, "method": "One cell of this glass, which learned potentials quenched from the melt and DFT then relaxed. One cell's values scatter about the glass's. Springs hindered gas molecules from forming while it was hot, and where there is Si they also hinder any O from bonding to C or H. The density is an input. So fast a quench leaves far more dangling bonds than a real film has, and the composition may really crystallise or unmix. VASP then calculated the cells in r²SCAN+rVV10 at one k-point, without spin. A cell counts as relaxed if no force is over 0.15 eV/Å. A learned potential proposes how the ions follow a strain or a field, and directions in which it slides are pinned. That can leave one cell's modulus a fifth too high. The moduli are Voigt's averages, an upper bound. Neighbours are counted within 0.4 Å of the sum of their covalent radii but not across four-membered rings, and their means are over the atoms other than hydrogen. The mean bond length averages each kind of bond's median, and leaves out bonds to hydrogen. The formation energy is from the elements' crystals and molecules, whose runs had their own cutoff and k-meshes, with no correction. The electrons' responses are plain r²SCAN's. The spectrum is of independent electrons on a finer mesh, with the empty bands raised by HSE06's shift. The index is at 633 nm, from ε∞ in a finite field, with that spectrum's dispersion. A defect's absorption can pull a cell's index below √ε∞.", "check_against_measurements": {"summary": "Against measurements on deposited films, at their measured densities, this method's mean error, and its root-mean-square error in a change, were: Young's modulus 15% high and 31% (9 cases, and 4 with no value); index 31% high and 76% (10 cases, and 7 with no value); dielectric constant κ 4% low and 23% (13 cases, and 1 with no value). Over amorphous materials of all sorts, they were 1% high and 2% for 50 bond lengths, and 1% high and 13% for 53 coordination numbers. The index did no better than predicting no change. No formation energy or thermal conductivity was compared.", "properties": {"Young's modulus": {"bar": "missed, with an error in a change of 31%, against a bar of 22% and 143% for predicting no change", "least_change_taken_as_resolved": "37%"}, "dielectric constant κ": {"bar": "missed, with an error in a change of 23%, against a bar of 15% and 40% for predicting no change", "least_change_taken_as_resolved": "27%"}, "mean bond length": {"bar": "missed, with an error in a change of 2.7% among films, against a bar of 2% and 22% for predicting no change", "least_change_taken_as_resolved": "4%"}, "mean coordination number": {"bar": "missed, with an error in a change of 13% (15% among films), against a bar of 10% and 69% for predicting no change", "least_change_taken_as_resolved": "17%"}}, "failed": {"refractive index": "an error in a change of 76%, against a bar of 3.5% and 18% for predicting no change"}}, "atoms_in_the_cell": {"N": 40, "Si": 62}, "density_g_per_cm3": 2.563, "youngs_modulus_gpa": 174.637, "mean_coordination": 3.588, "mean_bond_length_angstrom": 1.977, "formation_energy_ev_per_atom": -0.604, "pressure_gpa": -3.851, "bulk_modulus_gpa": 106.256, "shear_modulus_gpa": 71.218, "failures": [], "structure_from_the_learned_potential": {"cubic_cell_side_angstrom": 11.425, "positions_angstrom": {"N": [[10.717, 10.372, 6.476], [6.975, 1.198, 9.359], [8.262, 7.798, 10.276], [9.209, 3.022, 5.879], [10.207, 8.035, 8.063], [3.406, 1.208, 4.137], [6.468, 0.095, 0.316], [5.054, 1.684, 2.122], [0.759, 8.214, 5.85], [8.573, 10.174, 8.646], [11.172, 11.202, 1.277], [1.825, 4.063, 9.399], [2.7, 3.265, 0.743], [9.475, 0.428, 10.671], [2.968, 9.644, 6.46], [0.207, 1.54, 6.164], [9.211, 5.682, 7.026], [10.52, 9.332, 10.5], [0.681, 1.701, 11.027], [4.492, 1.799, 10.82], [9.596, 3.215, 10.808], [7.545, 0.32, 2.463], [0.601, 4.661, 0.423], [0.707, 1.777, 3.172], [10.302, 5.579, 9.604], [9.203, 0.951, 7.695], [7.961, 3.881, 8.6], [1.115, 9.22, 8.53], [1.268, 10.829, 4.398], [9.887, 2.044, 1.525], [6.101, 9.169, 1.88], [10.081, 0.314, 3.949], [0.529, 5.801, 7.33], [8.694, 9.571, 0.965], [0.922, 7.296, 10.78], [7.281, 2.999, 1.054], [10.762, 3.287, 8.211], [1.725, 10.092, 11.122], [2.529, 0.569, 1.577], [9.877, 6.61, 0.88]], "Si": [[9.96, 10.477, 0.219], [5.905, 2.139, 6.346], [3.144, 8.308, 3.313], [6.785, 7.563, 2.198], [5.643, 0.529, 10.303], [7.695, 10.041, 5.368], [4.715, 9.519, 6.311], [3.723, 6.806, 8.042], [4.524, 10.007, 9.456], [10.369, 1.761, 11.279], [3.074, 6.393, 1.945], [11.417, 8.975, 7.212], [3.273, 5.139, 9.666], [8.587, 7.784, 0.589], [3.7, 1.833, 0.998], [8.971, 3.404, 1.032], [3.352, 9.366, 11.339], [11.139, 6.047, 11.131], [4.834, 7.819, 4.793], [8.529, 0.404, 9.222], [1.928, 9.328, 5.079], [6.634, 2.745, 8.632], [11.048, 5.293, 4.097], [7.168, 7.762, 4.564], [6.583, 5.633, 5.582], [9.569, 5.405, 2.169], [9.376, 4.722, 5.579], [8.346, 0.352, 3.997], [5.307, 5.633, 2.234], [6.321, 4.406, 0.445], [4.441, 9.793, 2.052], [4.955, 3.466, 10.213], [3.755, 2.496, 5.29], [10.455, 6.331, 8.029], [9.591, 3.984, 9.314], [6.971, 6.838, 9.564], [0.988, 3.432, 3.72], [0.861, 4.137, 7.917], [10.205, 2.168, 7.008], [3.424, 6.184, 5.788], [5.592, 8.28, 8.316], [2.01, 0.67, 3.334], [7.229, 10.385, 1.381], [4.785, 0.434, 3.37], [2.638, 7.006, 11.173], [1.494, 2.815, 6.01], [9.313, 8.806, 9.355], [5.809, 11.366, 5.517], [1.402, 3.32, 10.958], [7.788, 4.744, 3.781], [1.249, 0.163, 0.463], [1.063, 6.484, 5.764], [11.299, 0.068, 5.238], [10.738, 0.995, 2.521], [9.12, 10.723, 7.075], [0.725, 8.967, 10.222], [2.776, 9.121, 8.102], [1.832, 4.444, 1.753], [7.641, 5.416, 7.759], [4.626, 4.666, 4.51], [7.838, 2.531, 4.896], [6.642, 1.442, 1.46]]}}, "structure_relaxed_by_dft": {"cubic_cell_side_angstrom": 11.425, "positions_angstrom": {"N": [[10.691, 10.364, 6.469], [6.97, 1.182, 9.35], [8.26, 7.762, 10.281], [9.234, 2.994, 5.909], [10.205, 8.022, 8.064], [3.42, 1.194, 4.134], [6.475, 0.101, 0.299], [5.06, 1.686, 2.102], [0.754, 8.225, 5.86], [8.569, 10.155, 8.654], [11.167, 11.207, 1.286], [1.827, 4.092, 9.402], [2.718, 3.283, 0.738], [9.477, 0.418, 10.681], [2.936, 9.704, 6.458], [0.211, 1.527, 6.179], [9.251, 5.648, 7.014], [10.509, 9.319, 10.513], [0.685, 1.708, 11.032], [4.481, 1.788, 10.795], [9.605, 3.218, 10.824], [7.538, 0.314, 2.454], [0.614, 4.666, 0.429], [0.713, 1.786, 3.187], [10.32, 5.579, 9.605], [9.219, 0.925, 7.717], [7.977, 3.864, 8.605], [1.095, 9.237, 8.544], [1.258, 10.838, 4.397], [9.889, 2.048, 1.534], [6.073, 9.159, 1.831], [10.075, 0.316, 3.953], [0.553, 5.781, 7.313], [8.68, 9.554, 0.965], [0.919, 7.304, 10.784], [7.285, 3.039, 1.051], [10.778, 3.273, 8.239], [1.712, 10.099, 11.139], [2.524, 0.592, 1.576], [9.878, 6.606, 0.89]], "Si": [[9.957, 10.465, 0.233], [5.924, 2.156, 6.336], [3.123, 8.359, 3.302], [6.745, 7.559, 2.23], [5.636, 0.516, 10.289], [7.681, 10.006, 5.359], [4.681, 9.577, 6.284], [3.71, 6.837, 8.031], [4.508, 10.018, 9.452], [10.372, 1.756, 11.283], [3.035, 6.447, 1.936], [11.401, 8.98, 7.22], [3.273, 5.174, 9.657], [8.569, 7.77, 0.6], [3.704, 1.846, 0.986], [8.994, 3.421, 1.049], [3.349, 9.389, 11.327], [11.145, 6.049, 11.134], [4.805, 7.885, 4.777], [8.525, 0.39, 9.236], [1.908, 9.338, 5.073], [6.636, 2.733, 8.622], [11.096, 5.328, 4.116], [7.137, 7.713, 4.588], [6.623, 5.519, 5.532], [9.611, 5.409, 2.2], [9.44, 4.687, 5.564], [8.336, 0.325, 3.999], [5.236, 5.655, 2.284], [6.195, 4.372, 0.501], [4.415, 9.812, 2.03], [4.937, 3.457, 10.188], [3.757, 2.496, 5.285], [10.473, 6.319, 8.024], [9.599, 3.984, 9.328], [6.999, 6.856, 9.465], [1.014, 3.446, 3.722], [0.871, 4.119, 7.916], [10.215, 2.151, 7.045], [3.455, 6.259, 5.78], [5.574, 8.301, 8.303], [2.012, 0.665, 3.334], [7.213, 10.379, 1.365], [4.807, 0.434, 3.363], [2.648, 7.02, 11.159], [1.481, 2.791, 6.01], [9.316, 8.789, 9.36], [5.842, 11.389, 5.533], [1.41, 3.332, 10.959], [7.867, 4.647, 3.782], [1.244, 0.177, 0.462], [1.107, 6.504, 5.772], [11.287, 0.068, 5.234], [10.742, 1.003, 2.533], [9.093, 10.712, 7.074], [0.717, 8.969, 10.236], [2.741, 9.134, 8.086], [1.851, 4.462, 1.754], [7.675, 5.371, 7.717], [4.606, 4.67, 4.53], [7.869, 2.492, 4.918], [6.652, 1.453, 1.444]]}}, "run_times": ["melt and quenches on learned NEPs in LAMMPS, and an anneal on PET-MAD-S 1.6, 6 runs (98 to 102 atoms): 2,310 to 4,215 s each on 4 vCPUs (AMD EPYC, Intel Xeon).", "r²SCAN+rVV10 relaxation in VASP, 6 runs (98 to 102 atoms): 343 to 800 s each on 16 vCPUs (AMD EPYC, Intel Xeon).", "r²SCAN response to a field in VASP, 3 runs (98 to 102 atoms): 1,885 to 2,125 s each on 16 vCPUs (AMD EPYC).", "r²SCAN+rVV10 force constants in VASP, 3 runs (98 to 102 atoms): 558 to 956 s each on 16 vCPUs (AMD EPYC).", "r²SCAN+rVV10 elastic constants in VASP, 6 runs (98 to 102 atoms): 581 to 1,146 s each on 16 vCPUs (AMD EPYC, Intel Xeon).", "HSE06 levels in VASP, 4 runs (98 to 102 atoms): 112 to 931 s each on 16 vCPUs (AMD EPYC, Intel Xeon).", "r²SCAN optical spectrum in VASP, 4 runs (98 to 102 atoms): 458 to 707 s each on 16 vCPUs (AMD EPYC, Intel Xeon).", "r²SCAN response to a field in VASP (again, by damped steps, as the Born charges had missed their sum rule) (98 atoms): 3,893 s on 16 vCPUs (AMD EPYC).", "r²SCAN response to a field in VASP, with no result: 92 s on 16 vCPUs (AMD EPYC)."]}